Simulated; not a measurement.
{"formula": "Cs3La2TbSe6", "space_group": "C2/m", "property": "Bader charges", "method": {"name": "r²SCAN+rVV10, with Bader's analysis of the density", "program": "our DFT code", "known_error": "In our tests on ten compounds of lanthanides with 4f in the core, our DFT code's charge on the lanthanide was 0.03 to 0.08 e higher than VASP's, and no other element's differed by more."}, "notes": ["A Bader charge is not an oxidation state: in a salt it's usually smaller, and in an alloy it also counts how the atoms share the space.", "Our own script averages the atoms' charges, and gives any maximum of the density on a bond between two like atoms of a non-metal or metalloid to those atoms.", "The remaining notes are on the crystal's structure and ground state.", "Tb is calculated as trivalent, with its 4f electrons held in the core, so their moment and levels are left out. Its PAW file is pslibrary's, regenerated with an added f projector that was set by agreement with VASP.", "The gap in r²SCAN+rVV10 is usually too narrow, but the 4f levels that are left out, above all Pr's and Tb's, can really lie inside a wide gap, and make the real one narrower still."], "values": {"mean_charges_e": {"Cs": 0.77, "La": 1.86, "Tb": 1.9, "Se": -1.32}, "mean_basin_volumes_Å3": {"Cs": 38.5, "La": 22.4, "Tb": 17.5, "Se": 39.4}}, "structure": {"cell": {"a": 7.581, "b": 13.128, "c": 8.7, "beta": 106.89}, "sites": [["Cs", "2a", 0, 0, 0], ["Cs", "4g", 0, 0.3311, 0], ["La", "4h", 0, 0.1665, 0.5], ["Tb", "2d", 0, 0.5, 0.5], ["Se", "4i", 0.2421, 0, 0.6918], ["Se", "8j", 0.2246, 0.339, 0.6908]], "relaxed_in": "r²SCAN+rVV10", "starting_structure": "a calculated one from the Alexandria database"}, "ground_state": {"method": "r²SCAN+rVV10", "program": "our DFT code", "energy_above_hull_meV_per_atom": 6, "magnetic_order_without_4f_moments": "none"}, "run_times": {"this_property": ["Our DFT code, r²SCAN+rVV10 single point with Bader charges (12 atoms, 100 k-points): 18 s on 16 vCPUs (Intel Xeon)."]}}